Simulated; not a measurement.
{"formula": "Ca2AuAs", "space_group": "Fm-3m", "property": "elastic stiffness", "method": {"name": "r²SCAN, from the stresses under strains of about 1% with the atoms relaxed, at 0 K", "program": "dft", "known_error": "In our tests of r²SCAN on semiconductors and insulators without moments, the bulk modulus was typically 6% from the measured one (167 crystals), and the shear modulus 4%, mostly too high (57)."}, "notes": ["The constants are the independent ones, in Voigt's notation.", "The first three moduli are a polycrystal's, as Hill's means of Reuss's and Voigt's bounds, and they give the sound speeds and the Debye temperature. The hydrostatic bulk modulus is a single crystal's, in the limit of zero pressure. The minimum conductivity is Cahill's estimate of what vibrations alone would carry in the same solid fully disordered, at high temperature, and isn't the crystal's.", "An elastically stable crystal can still have unstable vibrations.", "The values leave out spin–orbit coupling.", "The remaining notes are on the crystal's structure and ground state.", "The ground state's two gaps alone don't show whether spin–orbit coupling has inverted the bands.", "With spin–orbit coupling a gap in r²SCAN is usually too narrow, unless the bands are inverted, so it needn't be nearer the real one than the gap without."], "caution": "The crystal's structure or ground state is in some doubt; see the notes after the results.", "structure": {"cell": {"a": 7.224}, "sites": [["Ca", "8c", 0.25, 0.25, 0.25], ["Au", "4a", 0, 0, 0], ["As", "4b", 0.5, 0.5, 0.5]], "relaxed_in": "r²SCAN", "starting_structure": "a calculated one from the Open Quantum Materials Database"}, "values": {"bulk_modulus_GPa": 56.1, "shear_modulus_GPa": 33.2, "young_modulus_GPa": 83.2, "poisson_ratio": 0.25, "elastically_stable": true, "elastic_constants_GPa": {"C11": 128, "C12": 20.0, "C44": 23.7}, "density_g_per_cm3": 6.2, "hydrostatic_bulk_modulus_GPa": 56.1, "bulk_modulus_bounds_GPa": [56.1, 56.1], "shear_modulus_bounds_GPa": [30.6, 35.8], "universal_anisotropy_index": 0.86, "bulk_over_shear_modulus": 1.69, "young_moduli_along_x_y_z_GPa": [123, 123, 123], "linear_compressibilities_along_x_y_z_per_TPa": [5.95, 5.95, 5.95], "longitudinal_sound_speed_km_per_s": 4.02, "transverse_sound_speed_km_per_s": 2.31, "mean_sound_speed_km_per_s": 2.57, "debye_temperature_K": 267, "minimum_lattice_thermal_conductivity_W_per_m_K": 0.59}, "ground_state": {"method": "r²SCAN", "program": "dft", "energy_above_hull_meV_per_atom": 57, "magnetic_order": "none"}, "notes_on_the_results": {"notes": ["The remaining notes are on the crystal's structure and ground state.", "In r²SCAN, a gap as narrow as this crystal's is often half the real one, or less."]}, "run_times": {"this_property": ["r²SCAN relaxation in a fixed cell for the elastic constants, 2 runs (4 atoms, 6×6×6 k-mesh, 3 steps): 9 s each on 4 vCPUs (AMD EPYC)."]}}